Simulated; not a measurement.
{"formula": "Ba2Bi", "space_group": "Pnma", "property": "orbital make-up of the electronic states", "method": {"name": "r²SCAN+rVV10, with Löwdin's projections of the states", "program": "our DFT code", "known_error": "In our tests on 61 crystals, our DFT code and VASP agreed within 0.05 eV on a centre and 1 point on a share nine times in ten, but another choice of orbitals often changes a share by 10 to 60% of itself, and typically moves a centre by 0.1 eV, or by 0.3 for an early metal's d and 0.7 for a metal's p."}, "notes": ["Our DFT code projects the states on free atoms' orbitals, made orthogonal by Löwdin's method, and our own script averages over energy, so counts and shares are approximate.", "A shell's centre is the mean energy of the middle 80% of its filled states, over all its element's atoms, and its marks are the means around their 10% and 90% points. Its count includes its share of the bonds, so a formally empty shell has one too.", "Energies are from the Fermi level, and states are counted down to −17 eV. A shell may have gaps between its marks, so its centre is a mean and needn't be a level. Weight in a distant band can pull a mark far out, and the centre too.", "Densities of states are of both spins, and are converged to about 5%, except beside narrow peaks and in dips. Those at the Fermi level are averaged over about 0.1 eV, so beside a steep edge they take in its tail.", "The rest of the states lies in shells that aren't named, such as most elements' outer s, or in no orbital, as between the atoms. Most metals' empty p shells aren't projected on, so their neighbours' counts and shares take in part of that weight.", "The empty d shell of Ba is projected on for the shares, and not for the counts.", "The d shell of Ba is wide enough to take in part of the neighbours' states, so its weight at the Fermi level can be too high.", "These states are calculated without spin–orbit coupling, which would split Ba 5p and Bi 6p."], "caution": "The crystal's structure or ground state is in some doubt; see the notes after the results.", "values": {"filled_shells": {"Ba 5p": {"electrons_per_atom": 6.0, "centre_eV": -14.62, "lower_mark_eV": -15.0, "upper_mark_eV": -14.3}, "Bi 6s": {"electrons_per_atom": 1.8, "centre_eV": -10.5, "lower_mark_eV": -10.8, "upper_mark_eV": -10.4}, "Bi 6p": {"electrons_per_atom": 4.9, "centre_eV": -2.06, "lower_mark_eV": -2.8, "upper_mark_eV": -1.5}}, "states_at_the_fermi_level_per_eV_per_atom": 0.071, "mean_states_per_eV_per_atom_in_ranges_from_the_fermi_level": {"−1.5 to 0 eV": 0.27, "−0.3 to 0 eV": 0.27, "0 to 0.3 eV": 0.05, "0 to 1.5 eV": 1.04}, "shares_at_the_fermi_level_percent": {"Ba 5d": 75, "Bi 6p": 14, "Bi 6s": 1, "the rest": 10}, "states_at_the_fermi_level_per_eV_per_atom_of_its_element": {"Ba 5d": 0.08, "Bi 6s": 0.001, "Bi 6p": 0.03}}, "structure": {"cell": {"a": 8.431, "b": 5.383, "c": 11.45}, "sites": [["Ba", "4c", 0.0607, 0.25, 0.1822], ["Ba", "4c", 0.1413, 0.25, 0.5609], ["Bi", "4c", 0.2177, 0.25, 0.8715]], "relaxed_in": "r²SCAN+rVV10", "starting_structure": "a calculated one from the Open Quantum Materials Database"}, "ground_state": {"method": "r²SCAN+rVV10", "program": "our DFT code", "energy_above_hull_meV_per_atom": 26, "magnetic_order": "ferromagnetic", "kind_of_order_is_decided_in_this_method": false}, "notes_on_the_results": {"notes": ["Within 1.5 eV of the Fermi level the density of states, per eV and atom and averaged over about 0.1 eV, is highest (1.83) at +0.60 eV. Unaveraged, it is under 0.002, as in a gap or a very light band, from about −1.19 to −0.99 eV.", "The remaining notes are on the crystal's structure and ground state.", "Another structure of this formula, one from the Materials Project in space group I4/mmm, lies 5 meV per atom below the crystal.", "The magnetic order is undecided, since the lowest states are too close to rank with confidence. DFT often gives a metal weak moments that the real one lacks, so this one's may not be real.", "The ground state's bands, in r²SCAN+rVV10, touch or overlap only slightly, and that functional can close a real gap."]}, "run_times": {"this_property": ["Our DFT code, r²SCAN+rVV10 single point with density of states, 2 runs (12 atoms, 105 k-points, 576-point k-mesh for the density of states, spin-polarised): 2.5 to 4.3 min each on 16 vCPUs (Intel Xeon).", "Of these, the runs added for the analysis of the shells (methods run: r²SCAN+rVV10) used 69 vCPU-minutes.", "Of these, the runs added for the analysis of the Fermi level (methods run: r²SCAN+rVV10) used 41 vCPU-minutes.", "A calculation may also rest on runs that weren't added for it."]}}